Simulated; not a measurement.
{"formula": "Ga2O3", "space_group": "Pbcn", "property": "point defect", "of": {"defect": "F on O's site", "site": ["O", "4c", 0, 0.9525, 0.25]}, "method": {"name": "r²SCAN supercell at one k-point, searched from several starting structures in PBEsol, corrected for its size, and set against HSE06's band edges", "program": "VASP 6.6.1, with our DFT code for the band edges and the permittivity, and pydefect 0.10.1 for the correction"}, "notes": ["Charges from +1 to −1 were calculated, in a supercell of 80 atoms whose images lie 10.0 Å apart. There, at one mean-value k-point, away from Γ, VASP relaxed eleven defect structures with PBEsol, and then, with r²SCAN, the best at each charge that the defect held. A relaxation stops, often at its first step in the second functional, once it is predicted to gain under 4 meV more in the first or 8 meV in the second, and that gain is counted. One that runs out of steps may have up to 50 meV left. The size correction (after Kumagai and Oba) uses a static permittivity of 13.2 to 19.3 by axis. Of two sites it is on the one that is lowest at a charge of +1, by 0.15 eV in PBEsol. Its other charges were started only there, and on another site its levels may differ.", "The remaining notes are on the crystal's structure and ground state.", "The gap in r²SCAN is typically 20 to 30% too narrow, by our tests."], "caution": "Some of these results are doubtful; see the notes after them.", "structure": {"cell": {"a": 7.351, "b": 4.996, "c": 5.11}, "sites": [["Ga", "8d", 0.1138, 0.2473, 0.0286], ["O", "4c", 0, 0.9525, 0.25], ["O", "8d", 0.1538, 0.3925, 0.3971]], "relaxed_in": "r²SCAN", "starting_structure": "a calculated one from the Materials Cloud three-dimensional crystals database, as copied in the data set Massive Atomic Diversity"}, "values": {"host_band_gap_eV": 4.3, "stable_charges": [1, 0], "transition_levels": [{"charges": "+1/0", "above_valence_band_eV": 4.28, "below_conduction_band_eV": 0.01, "kind": "shallow donor"}], "formation_energy_with_fermi_level_at_valence_band_top_eV": {"+1": -3.0, "0": 1.29}, "formation_energy_with_fermi_level_in_mid_gap_eV": -0.85, "growth_for_these_energies": {"favours_the_defect": "most", "chemical_potentials_from_elements_at_0_K_eV": {"F": -3.77, "O": -2.97}, "in_equilibrium_with": ["solid GaO from our own calculations", "solid GaOF from OQMD"]}}, "ground_state": {"method": "r²SCAN", "program": "our DFT code", "energy_above_hull_meV_per_atom": 77, "magnetic_order": "none"}, "notes_on_the_results": {"notes": ["Aligned by the mean electrostatic potential, HSE06's valence-band top lies 0.80 eV below r²SCAN's, and its conduction-band bottom 0.26 eV above r²SCAN's, whose gap is 3.24 eV with the supercell's settings. Unless it is said below, a deep level stays put while those edges move, so its depth changes by that edge's shift.", "The level (+1/0) is shallow: no deeper state of its electron was found by a search that began in PBEsol, and a hydrogen-like model with a calculated band mass of 0.24 free-electron masses binds it by roughly 0.013 eV.", "At a charge of +1, it has 4 Ga at 2.03 to 2.22 Å, where O had 4 Ga at 1.93 to 2.04 Å.", "At a charge of −1 the extra electrons spread widely from each of the search's usual starting structures that settled in PBEsol, whose conduction band lies too low. So four distorted starting structures were relaxed again at a k-point where that band lies 1.06 eV higher. None gave a settled structure with those electrons localised in the gap. A DX centre isn't ruled out.", "F₂ and O₂ are taken as no richer than at 1000 K and 1 bar, and all else is at 0 K. With the Fermi level less than 3.00 eV above the valence-band top its energy is below zero, so it would form until it had pushed the Fermi level back.", "Only the nearest neighbours are listed, so longer bonds may be left out. HSE06 often makes so wide a gap too narrow, by a few tenths of an eV or, in the widest, by over 2 eV, so levels may lie further from one edge or both than is given, and one just inside the true gap may be missed. The edges' error also passes into the formation energies of charged states, and of those with a shallow or localised carrier.", "The remaining notes are on the crystal's structure and ground state.", "The crystal lies 77 meV per atom above another structure of this formula, a measured one (COD 2004987) in space group C2/m."], "on_the_method": {"known_error": "Twenty donors' levels were 0.15 eV from measured ones on average, but the seven deeper than 0.1 eV were 0.4 off and the worst 1.4; formation energies were 0.5 eV off for Schottky and Frenkel pairs, nearly all in halides, and a like calculation of neutral oxygen vacancies was 0.8 eV off."}}, "run_times": {"this_property": ["Our DFT code, r²SCAN single point (20 atoms, 75 k-points): 8 s on 4 vCPUs (AMD EPYC).", "Our DFT code, HSE06 single point with band energies (20 atoms, 36 k-points, bands at 4 k-points): 67 s on 16 vCPUs (AMD EPYC).", "Our DFT code, r²SCAN single point with band energies (20 atoms, 96 k-points, bands at 4 k-points): 11 s on 4 vCPUs (AMD EPYC).", "Our DFT code, r²SCAN DFPT Γ-point phonons, permittivity and Born charges with their ground state (20 atoms, 75 k-points, further k-points of its own for the field's response): 37 s on 16 vCPUs (AMD EPYC).", "pydefect, finite-size charge corrections, 10 runs: 2 to 3 s each on 4 vCPUs (AMD EPYC), summing to 22 s.", "Its runs, timed or not, include those on the perfect crystal, and any on an element, but not those behind its hull of competing phases."]}}